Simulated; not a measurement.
{"reaction": "InH2(NEtMe) → InH(NEtMe) + H", "what": "Loss of H from (ethylmethylamido)dihydridoindium as a radical, in the gas", "ligands": {"NEtMe": "ethylmethylamido"}, "about": "Each species is calculated as one uncharged molecule in vacuum, in its lowest form found, whatever its form in a real solid, liquid or vapour. Molecules are chosen to fill series, and some have never been made.", "series": ["Loss of H from MH2(NEtMe) as a radical, in the gas", "Loss of X from In(NEtMe)X2 as a radical, in the gas", "Loss of H from InH2Z as a radical, in the gas"], "method": {"program": "The DFT code, in Gaussian basis sets, with all electrons and scalar relativity (X2C).", "structures": "Shapes, conformers and spins were searched with the learned potential OrbMol-v2. The lowest few of each spin were then relaxed in PBE0-D3(BJ), which also gave the harmonic vibrations. That used x2c-TZVPPall on C and H, and the energies' basis on other atoms.", "energies": "Single points on those structures, each with a search for lower electronic states, in x2c-TZVPPall (quadruple zeta from K on) with added diffuse functions, and with no counterpoise correction. Open shells are unrestricted, and so is a singlet where that lowers it. Each species has the spin that is lowest in ωB97M-V, which is the main method. ωB97M(2) is a double hybrid.", "CCSD(T)": "On restricted Hartree–Fock orbitals, in x2c-TZVPPall, plus MP2's change on going to x2c-QZVPPall with added diffuse functions. Hf to Hg instead have cc-pwCVTZ-PP and cc-pwCVQZ-PP, with core potentials. The valence is correlated, with any shells just under it, and the rest is frozen. It isn't extrapolated to a complete basis.", "thermal_terms": "An ideal gas at 1 bar, of rigid rotors with PBE0-D3(BJ)'s unscaled harmonic vibrations. The entropy of modes under about 100 cm⁻¹ is damped by Grimme's formula. Only one conformer counts, so entropies and free energies of floppy molecules are rough. All the methods share these terms, and the spin–orbit shift.", "charges_and_bond_orders": "Intrinsic charges and spin populations come from the DFT code's own form of intrinsic atomic orbitals, and bond orders are Wiberg–Mayer indices in similar orbitals.", "spin_orbit_coupling": "Its shift is that of self-consistent two-component PBE0, in a triple-zeta basis with spin–orbit core potentials on heavy atoms. A light degenerate radical has its first-order lowering instead, and a free F, Cl or Br atom has its hydride's shift plus that lowering (an atom's from the DFT code's built-in PBE atom)."}, "check_against_measurements": "This reaction counts as unchecked, as the check had too few cases like it. On 36 measured main-group bond enthalpies (nearly all to H, halogens or alkyls, and none of them to Ga or In), ωB97M-V is off by a mean of 10 kJ/mol (3.1%), and passes the marks that were set beforehand.", "check_of_the_search": "Of 139 random reactions that were searched again, with 2.5 times the effort and other random starts, 0 of 263 species and 2 of 32 saddles came out over 4 kJ/mol lower. The largest fall in a barrier was 41 kJ/mol (13%). The reaction enthalpies moved by a mean of 0.1 kJ/mol (0.04%). That leaves out 1 whose repeat hadn't ended.", "products_less_reactants": {"enthalpy_at_298_K_kJ_per_mol": {"ωB97M-V": 304.6, "PBE0-D3(BJ)": 287.6, "r²SCAN-D4": 287.4, "ωB97M(2)": 301.3, "CCSD(T)": 301.9}, "agreement": "The 5 values agree on its sign. They span 17 kJ/mol, or 6% of ωB97M-V's.", "its_parts_kJ_per_mol": {"ωB97M-V electronic energy": 319.3, "spin–orbit shift": 0.1, "PBE0-D3(BJ) zero-point energy": -20.3, "heating to 298 K": 5.6}, "PBE0-D3(BJ)_entropy_at_298_K_J_per_mol_K": 119, "ωB97M-V_Gibbs_energy_at_1_bar_kJ_per_mol": {"298 K": 269, "500 K": 245, "700 K": 220}, "D3(BJ)_dispersion's_part_of_PBE0's_value_kJ_per_mol": 0.8}, "the_broken_bond_in_PBE0-D3(BJ)": {"ligand": "H", "distances_Å": {"In–H": 1.718}, "bond_order": 0.93, "relaxed_force_constant_N_per_m": 192, "ligand's_intrinsic_charge_e": -0.17, "ligand's_Bader_charge_e": -0.36, "electronic_energy_to_part_the_unrelaxed_fragments_kJ_per_mol": 305, "their_relaxation_afterwards_kJ_per_mol": {"the rest": -4, "the ligand": 0}}, "ceilings_on_the_rate": {"method": "A rough ceiling, as no path was searched: the equilibrium constant, times the rate at which the two products would rejoin if every collision of hard spheres 5 Å across did so, and at most kT/h. A barrier to rejoining, a change of spin or the need to line up makes the real rate lower, perhaps by powers of ten. It's the forward rate alone, in the high-pressure limit, so a small molecule at a reactor's pressure can be far slower, and a surface far faster. The rates aren't checked against measurements, and an error of 10 kJ/mol changes one 8-fold at 300 °C. The methods share their entropies, whose error can be tenfold too, and isn't in the spread.", "200 °C": {"log10_of_the_rate_per_s": {"ωB97M-V": -16.8, "PBE0-D3(BJ)": -14.9, "r²SCAN-D4": -14.9, "ωB97M(2)": -16.5, "CCSD(T)": -16.5}, "spread_across_methods_in_powers_of_ten": 1.9, "in_ωB97M-V": {"set_by": "the products' parting", "ΔH_kJ_per_mol": 306, "log10_of_the_prefactor_of_exp(−ΔH/RT)_per_s": 17.0}}, "300 °C": {"log10_of_the_rate_per_s": {"ωB97M-V": -11.0, "PBE0-D3(BJ)": -9.4, "r²SCAN-D4": -9.4, "ωB97M(2)": -10.7, "CCSD(T)": -10.7}, "spread_across_methods_in_powers_of_ten": 1.6, "in_ωB97M-V": {"set_by": "the products' parting", "ΔH_kJ_per_mol": 307, "log10_of_the_prefactor_of_exp(−ΔH/RT)_per_s": 17.0}}, "400 °C": {"log10_of_the_rate_per_s": {"ωB97M-V": -6.9, "PBE0-D3(BJ)": -5.5, "r²SCAN-D4": -5.5, "ωB97M(2)": -6.6, "CCSD(T)": -6.7}, "spread_across_methods_in_powers_of_ten": 1.3, "in_ωB97M-V": {"set_by": "the products' parting", "ΔH_kJ_per_mol": 307, "log10_of_the_prefactor_of_exp(−ΔH/RT)_per_s": 17.0}}}, "species": [{"species": "InH2(NEtMe)", "name": "(ethylmethylamido)dihydridoindium", "formula": "C3H10InN", "spin": "singlet", "starts_relaxed": {"by the learned potential": 32, "by DFT, until clearly higher": 2}, "in_PBE0-D3(BJ)": {"bonds_to_the_centre": [{"ligand": "H", "count": 2, "distances_Å": {"In–H": 1.709}, "bond_order": 0.94, "relaxed_force_constant_N_per_m": 198, "ligand's_intrinsic_charge_e": -0.17}, {"ligand": "NEtMe", "count": 1, "distances_Å": {"In–N": 2.025}, "bond_order": 1.0, "relaxed_force_constant_N_per_m": 284, "ligand's_intrinsic_charge_e": -0.3}], "angles_degrees": {"H–In–H": [130], "H–In–N": [110, 121]}, "centre's_charge_e": {"intrinsic": 0.64, "Bader": 1.22}, "dipole_moment_D": 0.49, "highest_filled_level_eV": -5.96, "orbital_gap_eV": 4.76, "zero_point_energy_kJ_per_mol": 320.0, "entropy_at_298_K_J_per_mol_K": 370, "strongest_harmonic_infrared_bands_[cm⁻¹,km/mol]": [[579, 129], [1831, 167], [1855, 152], [2946, 80], [2963, 224]], "atoms_Å": "In 0.000 0.000 0.000; H -1.675 0.278 -0.191; H 1.041 0.432 1.296; C -0.906 -1.304 -2.909; C 0.572 -1.511 -2.675; N 1.053 -0.977 -1.427; C 2.466 -1.210 -1.262; H -1.163 -0.241 -2.923; H -1.505 -1.783 -2.130; H -1.202 -1.731 -3.868; H 0.794 -2.590 -2.723; H 1.133 -1.061 -3.510; H 2.823 -0.803 -0.314; H 3.052 -0.743 -2.067; H 2.705 -2.284 -1.274"}}, {"species": "InH(NEtMe)", "name": "(ethylmethylamido)hydridoindium", "formula": "C3H9InN", "spin": "doublet", "⟨S²⟩_in_ωB97M-V": 0.754, "starts_relaxed": {"by the learned potential": 32, "by DFT, until clearly higher": 3}, "in_PBE0-D3(BJ)": {"bonds_to_the_centre": [{"ligand": "H", "count": 1, "distances_Å": {"In–H": 1.767}, "bond_order": 0.92, "relaxed_force_constant_N_per_m": 148, "ligand's_intrinsic_charge_e": -0.16}, {"ligand": "NEtMe", "count": 1, "distances_Å": {"In–N": 2.046}, "bond_order": 1.0, "relaxed_force_constant_N_per_m": 260, "ligand's_intrinsic_charge_e": -0.3}], "angles_degrees": {"H–In–N": [112]}, "centre's_charge_e": {"intrinsic": 0.46, "Bader": 0.86}, "centre's_intrinsic_spin_population": 0.78, "dipole_moment_D": 0.78, "highest_filled_level_eV": -5.53, "orbital_gap_eV": 2.88, "zero_point_energy_kJ_per_mol": 299.7, "entropy_at_298_K_J_per_mol_K": 374, "strongest_harmonic_infrared_bands_[cm⁻¹,km/mol]": [[1073, 57], [1263, 50], [1590, 239], [2943, 84], [2958, 227]], "atoms_Å": "In 0.000 0.000 0.000; H 0.294 -0.891 -1.497; C -0.862 2.443 2.035; C -1.088 2.876 0.605; N -0.738 1.873 -0.364; C -0.965 2.313 -1.717; H 0.189 2.199 2.212; H -1.460 1.560 2.279; H -1.142 3.237 2.728; H -0.511 3.797 0.414; H -2.146 3.163 0.480; H -0.374 3.209 -1.960; H -2.021 2.568 -1.892; H -0.692 1.535 -2.434"}}, {"species": "H", "name": "hydrogen atom", "formula": "H", "smiles": "[H]", "spin": "doublet", "⟨S²⟩_in_ωB97M-V": 0.75}], "run_times": ["search over shapes, conformers and spins, with the learned potential OrbMol-v2, 2 runs (14 to 15 atoms): 46 to 90 s each on 4 vCPUs (AMD EPYC).", "PBE0-D3(BJ) relaxations and vibrations, in the DFT code (15 atoms): 128 s on 8 vCPUs (AMD EPYC).", "single points in four functionals, with PBE0's charges and bond orders, in the DFT code (15 atoms): 65 s on 8 vCPUs (AMD EPYC).", "PBE0-D3(BJ) relaxations and vibrations, in the DFT code, 2 runs (1 to 14 atoms): 4 to 348 s each on 4 vCPUs (AMD EPYC, Intel Xeon).", "single points in four functionals, with PBE0's charges and bond orders, in the DFT code, 2 runs (1 to 14 atoms): 7 to 172 s each on 4 vCPUs (AMD EPYC, Intel Xeon).", "PBE0 single points without and with spin–orbit coupling, in the DFT code, 3 runs (1 to 15 atoms): 3 to 54 s each on 4 vCPUs (AMD EPYC).", "CCSD(T) in a triple-zeta basis, and MP2 in a quadruple-zeta one, in the DFT code, 2 runs (14 to 15 atoms): 68 to 305 s each on 16 vCPUs (AMD EPYC, Intel Xeon).", "CCSD(T) in a triple-zeta basis, and MP2 in a quadruple-zeta one, in the DFT code (1 atoms): 2 s on 4 vCPUs (AMD EPYC).", "PBE0-D3(BJ) single points of the two unrelaxed fragments, in the DFT code (14 atoms): 11 s on 4 vCPUs (AMD EPYC)."]}